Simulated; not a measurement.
{"formula": "FeRh5Pt2", "space_group": "I4/mmm", "property": "plasma frequency and Fermi velocity", "method": {"name": "r²SCAN", "program": "The DFT code and BoltzTraP2 26.3.1", "known_error": "In our tests on 28 metals, its plasma frequencies missed the measured ones by 13% in the median and were mostly too high, most of all in the magnets Fe and FeSn, at 1.7 and 2.6 times the measured."}, "notes": ["BoltzTraP2 interpolated the bands from 1539 irreducible k-points. The sums over the Fermi surface are at 300 K, without spin–orbit coupling. The plasma frequency is Drude's, unscreened. All electrons are taken to have one mean free path λ, which isn't calculated. Correlations that make electrons heavier are left out.", "These are the figures of the magnetic order that is given, and can change much with that order.", "The remaining notes are on the crystal's structure and ground state.", "r²SCAN puts the magnetic metals Cr, Fe and Co too low in energy beside many of their compounds, so one that has been made can seem unstable, most of all where that element is among its competing phases.", "r²SCAN can give a metal moments that are too large, or that the real one lacks, and can choose the wrong order."], "structure": {"cell": {"a": 3.82, "c": 15.352}, "sites": [["Fe", "2a", 0, 0, 0], ["Rh", "2b", 0, 0, 0.5], ["Rh", "8g", 0, 0.5, 0.1201], ["Pt", "4e", 0, 0, 0.2517]], "relaxed_in": "r²SCAN", "starting_structure": "a calculated one from the Alexandria database"}, "values": {"plasma_frequency_eV": 4.28, "rms_fermi_velocity_1e5_m_per_s": 3.0, "resistivity_times_mean_free_path_1e-16_ohm_m2": 8.98, "lowest_plasma_frequency_eV": 3.1, "highest_plasma_frequency_eV": 4.76, "resistivity_times_mean_free_path_along_best_axis_1e-16_ohm_m2": 7.56, "resistivity_times_mean_free_path_along_worst_axis_1e-16_ohm_m2": 14.4}, "ground_state": {"method": "r²SCAN", "program": "dft", "energy_above_hull_meV_per_atom": 53, "magnetic_order": "antiferromagnetic"}, "notes_on_the_results": {"notes": ["The plasma frequency is 4.76 eV in the ab plane and 3.10 along c, with a root mean square of 4.28. On their own k-mesh, these sums have 1.09 states per eV and atom at the Fermi level.", "The resistivity times λ is 7.56 × 10⁻¹⁶ Ω m² in the ab plane and 14.4 along c, with a harmonic mean of 8.98."]}, "run_times": {"this_property": ["r²SCAN single point with band energies, 19 runs (16 atoms, 392 k-points, spin-polarised): from 20 s (bands at 45 k-points) to 1.9 min (bands at 257 k-points) on 16 vCPUs, summing to 16 min.", "BoltzTraP2, band interpolation and Boltzmann transport, 5 runs (16 atoms): from 7 s (38 bands, 45 irreducible k-points) to 39 s (42 bands, 1,539 irreducible k-points) on 4 vCPUs (AMD EPYC), summing to 78 s.", "Together these used 4.3 vCPU-hours."]}}